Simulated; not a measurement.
{"subject": "Segregation of Ta in place of Al to the coincidence interface of RuAl(110) with Ti-terminated TiN(111)", "series": ["Guests in place of Al at the coincidence interface of RuAl(110) with Ti-terminated TiN(111), in which the guest changes", "Ta in place of Al at the interfaces of RuAl (CsCl type), in which the other material or the faces that meet changes"], "method": "Plane-wave PAW r²SCAN, at a cutoff of 510 eV, with no spin–orbit coupling, zero-point energy or entropy. The periodic cell has 303 sites and one guest for every 1.64 nm² of the interface, 8.9 Å from its images. Its size is fixed, and its second interface, whose atoms are held, is 12.9 Å away across the RuAl. The learned potential PET-MAD proposed forms at the interface from 98 starts. r²SCAN relaxed 9 of those forms, mostly the likeliest to be lowest. The perfect crystal, in a cell of 128 sites, was searched likewise. Throughout, the perfect crystal included, the guest replaces one Al atom. It may prefer another sort of site, which isn't compared here. A guest beside a vacancy wasn't tried, and a large one may lie lower there. Nor was it tried on the sites of the TiN or inside that, where it may lie lower. Relaxations ran to 0.015 eV/Å, looser than the program's default, on 3 k-points with a Gaussian smearing of 0.25 eV. Each energy is a single point on 17 k-points, at a smearing of 0.15 eV, with a search for lower electronic states, extrapolated to no smearing. In those the program solves a few k-points and interpolates to the rest, which isn't its default, and the search's trials take a coarser mesh. The other cells' meshes are about as dense. The other methods are such single points on r²SCAN's lowest structures, scaled to their own volume of RuAl: PBEsol (480 eV, lengths × 0.9975) and RPBE (480 eV, lengths × 1.0131). Neighbours are an element's atoms up to 1.25 times as far as its nearest. A Bader charge is left out where the program warned that the basins are ill-defined. A segregation energy is a form's energy less that of the guest's lowest form in the perfect crystal, so a negative one means that the interface binds it. Whether the guest would dissolve or precipitate isn't tested.", "known_errors": "In our tests on 6 cases at interfaces, twice the area moved the lowest segregation energy by 0.04 eV on average (8% of the mean size, and at most 0.11 eV), and the change in the work of separation by 0.07 eV on average (8% of the mean size, and at most 0.18 eV). Harder searches on other potentials found a form over 0.05 eV lower, in the bulk or at the interface, in none of 20 random cases, and on the faces in 4 of 20. None of those tests had a compound wire or SiO2. ", "lab_check": "Too few measurements could be compared to pass or fail our segregation energies at interfaces. Against the only one, a loosely measured enthalpy at Al's interface with Al₂O₃, r²SCAN bound the guest too weakly, by 57% of the measured size.", "clean_interface": {"method": "r²SCAN", "surface_cells_of_wire_and_partner": [13, 21], "angle_between_their_shortest_lattice_vectors_deg": 11.3, "wire_strain_percent": 0, "partner_principal_strains_percent": [1.7, -1.2], "wire_thickness_A": 12.9, "partner_thickness_A": 9.5, "wire_atoms_in_a_full_layer": 26, "wire_atoms_added_at_the_interface": 0, "wires_outer_layers": [{"atoms": 26, "spacing_from_the_partners_first_layer_A": 2.29}], "pairs_across_the_interface": {"Al-N": {"shortest_A": 3.57}, "Al-Ti": {"shortest_A": 2.63, "within_3.37_A": {"pairs_per_nm2": 20.8, "mean_A": 2.97}}, "Ru-N": {"shortest_A": 3.34}, "Ru-Ti": {"shortest_A": 2.37, "within_3.67_A": {"pairs_per_nm2": 28.1, "mean_A": 2.94}}}, "work_of_separation_J_m2": 4.7, "work_of_parting_one_layer_within_the_wire_J_m2": 4.18, "found_by": "learned potentials' searches over translations and the number of the wire's formula units, with the lowest forms relaxed in r²SCAN. The orientation and termination were chosen, and the interface was kept sharp."}, "in_the_perfect_crystal": [{"form": "in place of Al", "r²SCAN": {"site_without_the_guest": {"neighbours": "8 Ru at a mean 2.58 Å and 6 Al at a mean 2.98 Å", "Voronoi_volume_A3": 13.3}, "guest_to_neighbours_A": {"Ru": [2.62, 2.62, 2.62, 2.62, 2.62, 2.62, 2.62, 2.62], "Al": [2.99, 2.99, 3.0, 3.0, 3.0, 3.0]}, "guest_Voronoi_volume_A3": 13.8, "largest_move_of_the_host_A": 0.04, "guest_Bader_charge_e": 1.43}}], "at_the_interface": [{"form": "in place of Al, 3.2 Å from the plane", "such_places_per_nm2": 0.61, "r²SCAN": {"site_without_the_guest": {"neighbours": "8 Ru at a mean 2.63 Å and 6 Al at a mean 2.98 Å", "Voronoi_volume_A3": 13.7}, "guest_to_neighbours_A": {"Ru": [2.59, 2.6, 2.61, 2.62, 2.64, 2.64, 2.78, 2.81], "Al": [2.92, 2.96, 2.99, 3.0, 3.03, 3.04]}, "guest_Voronoi_volume_A3": 14.2, "largest_move_of_the_host_A": 0.04, "guest_Bader_charge_e": 1.39, "segregation_energy_eV": 0.06}}, {"form": "in place of Al, 3.2 Å from the plane", "such_places_per_nm2": 0.61, "r²SCAN": {"site_without_the_guest": {"neighbours": "8 Ru at a mean 2.62 Å and 6 Al at a mean 2.97 Å", "Voronoi_volume_A3": 13.6}, "guest_to_neighbours_A": {"Ru": [2.59, 2.6, 2.61, 2.61, 2.62, 2.64, 2.77, 2.8], "Al": [2.89, 2.97, 2.97, 3.02, 3.03, 3.03]}, "guest_Voronoi_volume_A3": 14.1, "largest_move_of_the_host_A": 0.05, "guest_Bader_charge_e": 1.39, "segregation_energy_eV": 0.08}}, {"form": "in place of Al, 3.2 Å from the plane", "such_places_per_nm2": 0.61, "r²SCAN": {"site_without_the_guest": {"neighbours": "8 Ru at a mean 2.62 Å and 6 Al at a mean 2.97 Å", "Voronoi_volume_A3": 13.6}, "guest_to_neighbours_A": {"Ru": [2.59, 2.61, 2.61, 2.61, 2.62, 2.64, 2.75, 2.8], "Al": [2.89, 2.96, 3.01, 3.01, 3.03, 3.04]}, "guest_Voronoi_volume_A3": 14.1, "largest_move_of_the_host_A": 0.04, "guest_Bader_charge_e": 1.39, "segregation_energy_eV": 0.1}}, {"form": "in place of Al, 3.2 Å from the plane", "such_places_per_nm2": 0.61, "r²SCAN": {"site_without_the_guest": {"neighbours": "8 Ru at a mean 2.62 Å and 6 Al at a mean 2.98 Å", "Voronoi_volume_A3": 13.6}, "guest_to_neighbours_A": {"Ru": [2.6, 2.61, 2.61, 2.62, 2.62, 2.63, 2.74, 2.74], "Al": [2.94, 2.98, 2.98, 3.0, 3.01, 3.04]}, "guest_Voronoi_volume_A3": 14.0, "largest_move_of_the_host_A": 0.04, "guest_Bader_charge_e": 1.4, "segregation_energy_eV": 0.17}}, {"form": "in place of Al, 3.2 Å from the plane", "such_places_per_nm2": 0.61, "r²SCAN": {"site_without_the_guest": {"neighbours": "8 Ru at a mean 2.61 Å and 6 Al at a mean 2.97 Å", "Voronoi_volume_A3": 13.5}, "guest_to_neighbours_A": {"Ru": [2.6, 2.6, 2.61, 2.62, 2.62, 2.63, 2.74, 2.76], "Al": [2.93, 2.95, 2.98, 3.0, 3.02, 3.03]}, "guest_Voronoi_volume_A3": 14.0, "largest_move_of_the_host_A": 0.05, "guest_Bader_charge_e": 1.41, "segregation_energy_eV": 0.17}}, {"form": "in place of Al, 3.2 Å from the plane", "such_places_per_nm2": 0.61, "r²SCAN": {"site_without_the_guest": {"neighbours": "8 Ru at a mean 2.61 Å and 6 Al at a mean 2.96 Å", "Voronoi_volume_A3": 13.5}, "guest_to_neighbours_A": {"Ru": [2.59, 2.6, 2.6, 2.61, 2.62, 2.63, 2.75, 2.75], "Al": [2.92, 2.93, 2.97, 3.01, 3.01, 3.03]}, "guest_Voronoi_volume_A3": 13.9, "largest_move_of_the_host_A": 0.05, "guest_Bader_charge_e": 1.41, "segregation_energy_eV": 0.2}}, {"form": "in place of Al, 3.4 Å from the plane (the tightest site)", "such_places_per_nm2": 0.61, "r²SCAN": {"site_without_the_guest": {"neighbours": "8 Ru at a mean 2.60 Å and 6 Al at a mean 2.95 Å", "Voronoi_volume_A3": 13.3}, "guest_to_neighbours_A": {"Ru": [2.54, 2.58, 2.59, 2.62, 2.63, 2.64, 2.65, 2.8], "Al": [2.89, 2.97, 2.98, 2.99, 3.0, 3.0]}, "guest_Voronoi_volume_A3": 13.8, "largest_move_of_the_host_A": 0.05, "guest_Bader_charge_e": 1.4, "segregation_energy_eV": 0.33}}, {"form": "in place of Al, 1.2 Å from the plane (the roomiest site)", "such_places_per_nm2": 0.61, "r²SCAN": {"site_without_the_guest": {"neighbours": "6 Ru at a mean 2.58 Å, 3 Ti at a mean 2.98 Å and 4 Al at a mean 2.98 Å", "Voronoi_volume_A3": 14.5}, "guest_to_neighbours_A": {"Ru": [2.54, 2.59, 2.61, 2.62, 2.64, 2.68], "Ti": [2.82, 2.97, 3.26], "Al": [2.89, 2.98, 3.05, 3.08]}, "guest_Voronoi_volume_A3": 14.9, "largest_move_of_the_host_A": 0.08, "segregation_energy_eV": 0.67}}], "lowest_form": {"segregation_energy_eV": {"r²SCAN": 0.06, "PBEsol": 0.02, "RPBE": 0.03}, "agreement": "In r²SCAN the guest prefers the bulk. In PBEsol and RPBE the value is within 0.05 eV of zero. They span 0.04 eV, or 67% of the largest."}, "cohesion": {"method": "The cell is parted between its two materials by 13 Å of vacuum, with a dipole correction, and relaxed. The change in the work of separation is the guest's energy on the faces less that in its lowest form at the interface (Rice and Wang's measure), so a positive one strengthens it and a negative one embrittles it. This is ideal brittle parting, with no plasticity, and it matters only as far as the guest gathers there. r²SCAN relaxed 2 of the potential's forms on the faces. The two materials stay joined at the cell's second interface.", "lab_check": "This sort missed its lab check, of the sign of a guest's effect on adhesion. With the guest in the lowest form that counted on either face, r²SCAN (in some cases r²SCAN+rVV10) had the right sign in 12 of 13 cases where it lowers a measured adhesion, and in 6 of 11 where it raises one (3 of 11 before we found values on oxides' faces unsound, and stopped counting them). With the guest kept on the wire's face those were 9 of 13 and 9 of 11. Most of the measurements are loose, and a bare face can be far more reactive than a real one.", "doubts": ["Some of these results are doubtful; see the notes after them."], "with_the_guest_on_the_face_of_the_wire": {"form": "in place of Al, 2.0 Å beneath the outermost plane of the face of RuAl", "r²SCAN": {"site_without_the_guest": {"neighbours": "8 Ru at a mean 2.58 Å and 6 Al at a mean 2.98 Å", "Voronoi_volume_A3": 13.2}, "guest_to_neighbours_A": {"Ru": [2.6, 2.6, 2.62, 2.62, 2.63, 2.63, 2.65, 2.65], "Al": [2.95, 2.95, 3.0, 3.0, 3.03, 3.03]}, "guest_Voronoi_volume_A3": 13.8, "largest_move_of_the_host_A": 0.08, "guest_Bader_charge_e": 1.45, "change_in_work_function_eV": -0.01, "segregation_energy_eV": -0.1}, "change_in_work_of_separation_eV_per_guest": {"r²SCAN": -0.16, "PBEsol": -0.1, "RPBE": -0.11}, "at_this_coverage": {"r²SCAN": {"J_m2": -0.02, "percent_of_the_clean_work": -0.3}}, "agreement": "The methods agree on the sign. In r²SCAN, PBEsol and RPBE it lowers the work of this parting, which may not be the easiest. They span 0.06 eV, or 38% of the largest."}, "with_the_guest_on_the_face_of_the_other_material": "No form there counted, so there's no value, though that parting may be the easier one.", "notes_on_the_results": {"doubts": ["In r²SCAN, PBEsol and RPBE, on the faces, the cell without the guest is magnetic, and the guest can change its moments.", "The clean RuAl parts more easily within itself, so this isn't where the joint would break, and its own atoms may also gain by staying on the other face."]}}, "structure": {"about": "The lowest form at the interface, relaxed in r²SCAN, in Å, from the guest outwards. The interface is normal to z.", "cell": [[-2.983, 8.436, 0.0], [-17.896, -4.218, 0.0], [0.049, 0.296, 22.402]], "atoms": "Ta 0.00 0.00 0.00; Ru -1.53 -2.09 0.02; Ru 1.53 2.10 -0.01; Ru -1.52 0.02 -2.12; Ru 1.51 -0.01 -2.13; Ru 1.53 -2.15 0.01; Ru -1.53 2.15 0.01; Ru -1.56 0.10 2.30; Ru 1.61 -0.07 2.29; Al -0.03 2.11 2.02; Al 0.05 -2.12 2.06; Al -0.01 -2.11 -2.12; Al 0.00 2.12 -2.13; Al 3.03 -0.06 0.00; Al -3.04 0.06 0.03; Al -3.05 -1.96 2.02; Al 3.08 1.98 1.99; Al -0.04 -4.18 0.05; Al 0.04 4.18 0.03; Al -0.01 0.01 -4.22; Al -3.01 -2.10 -2.16; Al 3.00 -2.12 -2.15; Al -3.01 2.14 -2.12; Al 2.99 2.10 -2.19; Al -3.13 2.19 2.03; Al 3.13 -2.23 2.04; Ti 1.02 1.12 4.40; Ti -0.99 -1.12 4.43; Ru 1.56 4.09 2.24; Ru -1.52 -4.19 -2.08; Ru 1.49 -4.21 -2.07; Ru 4.49 2.05 -0.10; Ru 1.51 4.20 -2.11; Ru 1.48 -2.09 -4.22; Ru -4.50 -2.04 -0.07; Ru -1.49 2.11 -4.22; Ru -1.56 -4.12 2.26; Ru -1.51 -2.11 -4.23; Ru -4.48 0.03 -2.14; Ru 4.47 -0.02 -2.16; Ru -1.49 4.20 2.24; Ru 1.49 2.13 -4.27; Ru 4.51 -2.16 -0.04; Ru -4.53 2.16 -0.02; Ti 1.91 -1.70 4.41; Ti -1.91 1.71 4.44; Ru 4.67 -0.13 2.19; Al 3.04 4.19 -0.01; Al -3.05 -4.19 0.02; Ru -4.68 0.10 2.21; Al -3.01 0.00 -4.25; Al 2.98 0.02 -4.27; N 0.66 -0.54 5.58; Ti 0.00 -3.92 4.35; Ti -3.87 -0.48 4.41; Ti -0.01 3.99 4.35; Ti 3.93 0.51 4.37; Al 0.00 -4.21 -4.14; Al 0.01 4.24 -4.17; Al 6.01 -0.05 -0.09; N -0.31 2.29 5.56; Al -6.03 0.07 -0.07; N -2.26 0.05 5.60; Ti -2.96 -3.38 4.38; Ti 2.97 3.42 4.38; N 2.63 1.69 5.54; N -1.32 -2.78 5.59; Ru 4.49 4.12 2.22; Ru -4.53 -4.08 2.26; Ru -1.49 0.00 -6.34; Ru -4.50 -4.20 -2.14; Ru 4.47 4.21 -2.18; Ru -4.47 2.10 -4.25; Ru 1.46 0.04 -6.35; Ru 4.47 -2.09 -4.29; Ru -4.48 -2.12 -4.31; Ru 4.45 2.13 -4.34; Al 6.03 1.97 1.84; Al -6.07 -1.94 1.84; Al -0.05 -2.10 -6.30; Al -3.00 -4.23 -4.20; Al 5.95 2.10 -2.27; Al 2.97 4.24 -4.26; Al -5.96 -2.09 -2.25; Al 0.00 2.14 -6.35; N 3.60 -1.15 5.54; Al 5.97 -2.12 -2.20; Al -5.99 2.13 -2.17; N 1.65 -3.36 5.60; Al 6.11 -2.20 1.97; Al -6.14 2.20 2.02; Ti -0.64 0.58 6.79; Ti 4.90 -2.29 4.43; Ti -4.88 2.31 4.44; N -3.27 2.86 5.56; Ti 2.33 -0.02 6.75; Ti 0.33 -2.23 6.80; Al -2.93 2.09 -6.31; Al 5.95 4.20 -0.09; Al 2.93 -2.05 -6.35; Al -5.97 -4.18 -0.07; N -4.27 -2.18 5.52; Al -5.95 -0.01 -4.27; Al 5.95 0.01 -4.30; N 1.65 4.49 5.58; Al -2.99 -2.14 -6.38; Al 2.94 2.17 -6.43; Ti 1.33 2.82 6.74; Ti -2.64 -1.64 6.77; Ru 1.49 -4.18 -6.24; N -5.22 0.64 5.57; Ru -1.49 -4.26 -6.24; Ru 7.44 2.08 -0.21; Ti -1.65 3.40 6.75; Ru -7.47 -2.06 -0.20; Ti -3.60 1.18 6.79; Ru 7.48 -2.13 -0.10; Ru 7.46 -0.01 -2.22; Ru 4.43 0.06 -6.40; Ru -4.45 -0.04 -6.39; Ru 1.46 4.29 -6.34; Ru -7.48 0.02 -2.20; Ru -7.51 2.15 -0.06; Ti -5.90 -2.77 4.38; Ti 5.95 2.80 4.39; N 5.60 1.09 5.51; Ru 7.66 -0.04 2.09; Ru -7.70 0.07 2.12; Ti 3.32 -2.82 6.77; Ti -6.83 0.12 4.33; Ti 6.86 -0.09 4.32; N -3.27 -5.00 5.54; N 1.01 1.12 8.01; N -0.98 -1.09 8.03; N 4.65 3.89 5.55; Ti -1.63 -4.45 6.76; Ti 4.30 2.21 6.73; Al -0.08 0.04 -8.36; N 2.00 -1.69 8.02; N -1.97 1.73 8.02; Al 5.95 4.23 -4.32; Al -5.97 -4.23 -4.30; Ti -4.91 -5.52 4.34; Ti 5.30 -0.62 6.71; Ti 4.97 5.53 4.36; Ru 7.34 4.12 2.16; Ru -7.39 -4.07 2.15; N 6.61 -1.76 5.49; Ti -5.60 -1.04 6.71; Ru 7.44 4.22 -2.22; Ru -7.46 -4.21 -2.21; Ru 1.28 -2.06 -8.53; Ru -7.46 2.09 -4.31; Al -2.88 -0.06 -8.39; Al 2.83 0.11 -8.41; Ru 7.45 -2.09 -4.35; Ru -4.46 -4.28 -6.38; Ru 7.44 2.11 -4.37; Ru -7.45 -2.12 -4.37; Ru 4.44 4.27 -6.42; N 0.01 3.94 8.01; N 0.02 -3.90 8.03; N 3.99 0.51 7.98; Al -5.92 2.05 -6.38; N -3.96 -0.49 8.00; Al 5.92 -2.05 -6.44; Al 8.98 0.00 -0.14; Ru -1.38 2.21 -8.61; Al -9.01 0.02 -0.13; Ti -4.60 -3.86 6.72; Ru -1.57 -2.25 -8.59; Ti 3.34 5.02 6.73; Al 5.93 2.15 -6.47; Al -5.94 -2.16 -6.47; Ru 1.47 2.23 -8.66; N -2.96 -3.30 8.00; N 3.00 3.32 7.98; Al 0.02 -4.23 -8.16; N -7.24 -1.57 5.46; Al 8.92 2.13 1.72; Ti 0.70 -0.56 9.30; Al -0.07 4.37 -8.28; N -6.27 -4.40 5.50; Al 9.02 -2.13 1.92; Al 8.95 -2.11 -2.25; Al -8.96 2.12 -2.23; Al -8.96 -2.11 -2.30; Al -9.07 2.18 1.95; Ti -0.33 2.25 9.26; Ti -2.30 0.04 9.27; Ti -6.60 1.78 6.75; N 4.99 -2.30 7.98; N -4.96 2.33 8.00; Ti 2.66 1.63 9.23; Ti -1.31 -2.76 9.27; Ru -4.24 2.05 -8.56; Al -2.89 -4.38 -8.29; Ru -7.42 -0.04 -6.42; Ru 7.42 0.03 -6.44; Ru 4.27 -1.97 -8.63; Al 2.90 4.36 -8.41; Al -8.95 -0.01 -4.32; Al 8.94 0.00 -4.33; N 7.65 3.27 5.49; N -8.21 1.23 5.52; Ru 4.40 2.25 -8.68; Ti 1.69 -3.37 9.27; Ti 7.29 1.58 6.69; Ti 3.68 -1.17 9.25; Ru -4.44 -2.24 -8.71; Ti -8.92 -2.08 4.35; N 8.60 0.45 5.47; Ti 6.33 4.40 6.70; Al -5.81 -0.08 -8.46; Al 5.81 0.13 -8.46; Ti -3.33 2.88 9.28; N -5.95 -2.70 7.96; N 5.99 2.71 7.95; Ti 1.70 4.44 9.24; Ti -4.31 -2.15 9.24; N -0.66 0.60 10.48; N 6.66 6.05 5.48; N -6.94 0.10 7.96; N 6.98 -0.10 7.95; Ru 10.43 -2.10 -0.11; Ti -7.60 -3.24 6.70; Ti -5.30 0.65 9.21; Ti 8.28 -1.23 6.67; Ru -7.46 -6.33 -4.36; Ru 7.47 4.21 -6.44; N 0.38 -2.24 10.49; Ru -7.45 -4.25 -6.45; N 2.37 -0.03 10.48; Ti -9.86 0.71 4.33; Ti 9.91 -0.68 4.32; Ti 5.66 1.03 9.19; N 1.35 2.76 10.41; Ti 0.97 0.82 -10.80; Ti -8.57 -0.45 6.68; N -4.96 -5.51 7.96; N 4.99 5.53 7.95; Ti -0.98 -1.41 -10.76; N -2.65 -1.61 10.46; Ti -3.32 -4.97 9.25; Ti 4.67 3.83 9.22; Ti -2.09 1.42 -10.77; N -1.65 3.38 10.47; N -3.69 1.20 10.44; Ti 2.07 -2.00 -10.76; Al 5.97 4.24 -8.44; Al -5.94 -4.36 -8.45; Al -8.92 2.07 -6.47; Al 8.93 -2.10 -6.49; Al -8.94 -2.13 -6.49; N 3.38 -2.88 10.45; Ti 0.00 3.56 -10.83; N 4.35 2.15 10.38; Ru -7.27 2.02 -8.65; Ti 6.66 -1.77 9.22; N -1.67 -4.44 10.49; Ti -4.05 -0.78 -10.79; Ti -0.05 -4.22 -10.79; Ru 7.35 -2.02 -8.73; Ti 4.04 0.20 -10.86; Ti 2.98 2.93 -10.82; Ru 7.44 2.14 -8.69; Ru -7.41 -2.19 -8.71; N 5.38 -0.65 10.43; Ti -3.06 -3.53 -10.82; Ti -7.29 -1.55 9.21; N -5.65 -1.00 10.42; Ti -9.60 2.39 6.70; Ti -6.27 -4.37 9.19; N 3.37 4.95 10.43; N -4.64 -3.83 10.44; Ti -5.12 2.01 -10.77; N 8.96 2.11 7.93; Ti 5.01 -2.60 -10.81; Al -8.83 -0.06 -8.46; N 7.97 4.92 7.94; Al 8.89 0.02 -8.48; Ti 7.64 3.25 9.21; Ti -8.30 1.24 9.17; N -6.68 1.79 10.39; Ti 5.96 2.36 -10.78; Ti 8.65 0.44 9.17; Ti -6.01 -2.93 -10.82; N 9.96 -0.70 7.93; N 7.33 1.57 10.37; Ti 6.64 6.07 9.18; Ti 7.03 -0.39 -10.85; N 6.31 4.36 10.41; Ti -7.07 -0.18 -10.88; Ti 4.93 5.23 -10.83; Ru -7.44 -6.41 -8.74; N -7.60 -3.23 10.37; Ti -5.09 -5.82 -10.84; N 8.32 -1.25 10.39; N -8.63 -0.43 10.40; Ti 8.93 1.83 -10.79; Ti 7.86 4.64 -10.87; N -9.64 2.38 10.36; Ti 9.92 -0.97 -10.86"}, "run_times": ["relaxations with the learned potential PET-MAD, which propose the guest's sites, 3 runs (128 to 303 atoms): 41 to 363 s each on 16 vCPUs (AMD EPYC, Intel Xeon).", "r²SCAN relaxation, 2 runs (128 atoms): 112 to 128 s each on 8 vCPUs (AMD EPYC).", "r²SCAN single point, with a search for lower electronic states, in the DFT code, 2 runs (128 to 303 atoms): 37 to 88 s each on one H200.", "r²SCAN single point, with a search for lower electronic states, in the DFT code (128 atoms): 426 s on 16 vCPUs (Intel Xeon 6975P-C).", "PBEsol stresses of the perfect crystal, for its lattice, in the DFT code (2 atoms): 5 s on 16 vCPUs (AMD EPYC).", "PBEsol single point, with a search for lower electronic states, in the DFT code, 3 runs (128 to 303 atoms): 22 to 62 s each on one H100.", "PBEsol single point, with a search for lower electronic states, in the DFT code, 3 runs (128 to 303 atoms): 22 to 66 s each on one H200.", "RPBE stresses of the perfect crystal, for its lattice, in the DFT code (2 atoms): 5 s on 16 vCPUs (AMD EPYC).", "RPBE single point, with a search for lower electronic states, in the DFT code, 6 runs (128 to 303 atoms): 22 to 66 s each on one H100.", "r²SCAN relaxation, 2 runs (303 atoms): 16 to 90 s each on one H200.", "r²SCAN relaxation, 9 runs (303 atoms): 383 to 1,250 s each on 16 vCPUs (AMD EPYC, AMD EPYC 9755, Intel Xeon, Intel Xeon Platinum 8488C).", "r²SCAN relaxation, 4 runs (303 atoms): 18 to 84 s each on one H100.", "r²SCAN single point, with a search for lower electronic states, in the DFT code, 10 runs (303 atoms): 82 to 256 s each on one H100.", "r²SCAN relaxation, in which at least one calculation stopped for want of memory, 2 runs: 917 to 2,625 s each on 32 vCPUs (AMD EPYC, Intel Xeon 6975P-C)."]}